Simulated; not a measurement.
{"material": "PbHfO₃/BiInO₃ on PrScO₃(001)", "family": "junctions of perovskite oxides", "design": {"substrate": "PrScO3", "face": "001", "first": "PbHfO3", "second": "BiInO3"}, "junction": "PbHfO₃/BiInO₃ on PrScO₃(001)", "structure": "perovskite", "substrate": "PrScO₃", "face": "(001)", "method": {"program": "dft", "version": "0.2.0 for most permittivities and relaxations of superlattices", "settings": "PAW at 520 eV. Each layer is relaxed in r²SCAN as a strained bulk crystal. Its band edges are those of a dielectric-dependent hybrid, which is PBE0 with its share of exact exchange set once to the inverse of the layer's electronic permittivity in r²SCAN. r²SCAN adds the shifts from a finer k-mesh and from spin–orbit coupling. The potentials at the atoms of an r²SCAN superlattice line up the two layers, whose middles are held while the interfaces relax, and the barriers are the mean of its two interfaces'."}, "check_against_measurements": {"summary": "The barrier for holes was compared with five measured junctions (Schafranek et al., 2011; Treske et al., 2015; Baniecki et al., 2017; Kim et al., 2019; Hoffmann et al., 2026), which are too few for a verdict. Two of the five are photoemission values that their authors think 0.3 and 0.4 eV too small, and two more junctions were left out since laboratories disagree. Its mean error was 0.58 eV in a value, more than the measured values' mean size of 0.34 eV, and 0.43 eV in a change between two junctions, which beats predicting no change (0.73 eV) only through one of the five. Two barriers calculated as 1.1 eV were measured as 0.16 and 0.30 eV, and one calculated as −0.54 eV as 0.15 eV. HSE06, which hadn't been chosen beforehand, did better on the same five, with 0.37 eV in a value and 0.16 eV in a change. The barrier for electrons did worse than predicting no change, with a mean error of 1.2 eV on six junctions, whose values were derived from valence offsets and gaps, or from tunnelling fits that their authors call underestimates (Kim et al., 2017 and 2019; Cho et al., 2021). Alloys and the gaps are unchecked.", "properties": {"barrier for holes": {"bar": "missed, with too few cases, an error in a change of 0.43 eV, against a bar of 0.35 and 0.73 for predicting no change, and an error in a value of 0.58 eV, against a bar of 0.17", "least_change_taken_as_resolved": "0.75 eV"}}, "failed": {"barrier for electrons": "an error in a change of 0.83 eV, against a bar of 0.13 and 0.27 for predicting no change"}}, "warnings": "An alloy is one small ordered cell, the interfaces are undoped, and the atoms don't vibrate. Whether a layer could be grown, or would relax its strain, separate or take another structure, is untested. Each bulk layer keeps a centre of inversion, so a ferroelectric is calculated unpolarised. The superlattice's free planes can polarise. In five junctions with a titanate, barring their moves in the plane changed the r²SCAN line-up by up to 0.05 eV. Relaxed in the DFT code's r²SCAN, eleven alloys' lattice constants lay from 0.1% below to 0.8% above the interpolated ones, so an alloy's strains can be out by that much. Two B cations in equal amounts are in rock-salt order, whose gap may be far from a random alloy's. The layers share an AO plane at one interface and a BO₂ plane at the other, and the barriers are the mean of the two. Those planes leave no charge even where the cations' valences differ, so any electron gas is left out.", "definitions": "The barrier for electrons is the second layer's conduction edge less the first's, and that for holes is the first's valence edge less the second's. Of the four methods, the last is the result, and the only one that the check against measurements speaks of. The substrate only sets the lattice in the plane. Strain is positive under tension, against a lattice that in an alloy is interpolated linearly between calculated ones.", "barriers_from_the_first_layer_into_the_second_eV": {"r²SCAN": {"electrons": 0.075, "holes": -0.025}, "HSE06": {"electrons": 0.128, "holes": 0.034}, "dielectric-dependent hybrid": {"electrons": 0.101, "holes": 0.037}, "that hybrid with spin–orbit coupling": {"electrons": 0.048, "holes": 0.056}}, "calculated_alignment": "between straddling and staggered, as one barrier is under 0.1 eV", "layers": [{"material": "PbHfO₃", "is_an_ordered_model_of_an_alloy": false, "strains_along_the_cell_vectors_in_the_plane_percent": [-1.82, -1.82], "principal_strains_in_the_plane_percent": [-1.82, -1.82], "strain_along_the_growth_percent": 1.6, "mean_bonds_A": {"Hf–O": 2.079}, "mean_B_O_B_angles_degrees": {"in the plane": 156.3, "across the plane": 162.6}, "electronic_permittivity_r2scan": 5.79, "share_of_exact_exchange": 0.173, "orbitals_of_the_edges_r2scan": {"valence": {"O 2p": 0.755, "Pb 6s": 0.237}, "conduction": {"O 2s": 0.151, "O 2p": 0.083, "Hf 5s": 0.01, "Hf 6s": 0.006, "Hf 5d": 0.049, "Pb 6p": 0.699}}, "gap_eV": {"r²SCAN": 3.073, "HSE06": 3.633, "dielectric-dependent hybrid": 3.789, "that hybrid with spin–orbit coupling": 3.424}, "structure_before_relaxing_A": {"symbols": ["O", "O", "O", "O", "O", "O", "O", "O", "O", "O", "O", "O", "Hf", "Hf", "Hf", "Hf", "Pb", "Pb", "Pb", "Pb"], "cell": [[5.708, 0.0, 0.0], [0.0, 5.708, 0.0], [0.0, 0.0, 8.313274]], "positions": [[1.2843, 1.5697, -0.207838], [4.1383, 1.2843, 0.207838], [1.5697, 4.4237, -0.207838], [4.4237, 4.1383, 0.207838], [0.285392, 0.0, 2.078319], [2.568608, 2.854, 2.078319], [1.2843, 1.5697, 4.364475], [4.1383, 1.2843, 3.948799], [1.5697, 4.4237, 4.364475], [4.4237, 4.1383, 3.948799], [-0.285392, 0.0, 6.234956], [3.139392, 2.854, 6.234956], [0.0, 0.0, 0.0], [2.854, 2.854, 0.0], [0.0, 0.0, 4.156637], [2.854, 2.854, 4.156637], [2.854, 0.0, 2.078319], [0.0, 2.854, 2.078319], [2.854, 0.0, 6.234956], [0.0, 2.854, 6.234956]]}, "structure_after_relaxing_A": {"symbols": ["O", "O", "O", "O", "O", "O", "O", "O", "O", "O", "O", "O", "Hf", "Hf", "Hf", "Hf", "Pb", "Pb", "Pb", "Pb"], "cell": [[5.708, 0.0, 0.0], [0.0, 5.708, 0.0], [0.0, 0.0, 8.353467]], "positions": [[1.172421, 1.680335, 8.130644], [4.026421, 1.173665, 0.222823], [1.681579, 4.534335, 8.130644], [4.535579, 4.027665, 0.222823], [0.316611, 0.039615, 2.088367], [2.537389, 2.893615, 2.088367], [1.172421, 1.680335, 4.399557], [4.026421, 1.173665, 3.95391], [1.681579, 4.534335, 4.399557], [4.535579, 4.027665, 3.95391], [5.391389, -0.039615, 6.2651], [3.170611, 2.814385, 6.2651], [0.0, 0.0, -0.0], [2.854, 2.854, -0.0], [0.0, 0.0, 4.176734], [2.854, 2.854, 4.176734], [2.844418, -0.08499, 2.088367], [0.009582, 2.76901, 2.088367], [2.863582, 0.08499, 6.2651], [-0.009582, 2.93899, 6.2651]]}}, {"material": "BiInO₃", "is_an_ordered_model_of_an_alloy": false, "strains_along_the_cell_vectors_in_the_plane_percent": [-1.45, -1.45], "principal_strains_in_the_plane_percent": [-1.45, -1.45], "strain_along_the_growth_percent": 1.54, "mean_bonds_A": {"In–O": 2.172}, "mean_B_O_B_angles_degrees": {"in the plane": 139.6, "across the plane": 139.7}, "electronic_permittivity_r2scan": 5.75, "share_of_exact_exchange": 0.174, "orbitals_of_the_edges_r2scan": {"valence": {"O 2p": 0.766, "In 4d": 0.007, "Bi 6s": 0.202, "Bi 6p": 0.023}, "conduction": {"O 2s": 0.159, "O 2p": 0.067, "In 5s": 0.268, "In 5p": 0.056, "Bi 6s": 0.02, "Bi 6p": 0.43}}, "gap_eV": {"r²SCAN": 3.124, "HSE06": 3.795, "dielectric-dependent hybrid": 3.927, "that hybrid with spin–orbit coupling": 3.528}, "structure_before_relaxing_A": {"symbols": ["O", "O", "O", "O", "O", "O", "O", "O", "O", "O", "O", "O", "In", "In", "In", "In", "Bi", "Bi", "Bi", "Bi"], "cell": [[5.708, 0.0, 0.0], [0.0, 5.708, 0.0], [0.0, 0.0, 8.263113]], "positions": [[1.2843, 1.5697, -0.206581], [4.1383, 1.2843, 0.206581], [1.5697, 4.4237, -0.206581], [4.4237, 4.1383, 0.206581], [0.285396, 0.0, 2.065778], [2.568604, 2.854, 2.065778], [1.2843, 1.5697, 4.338137], [4.1383, 1.2843, 3.924975], [1.5697, 4.4237, 4.338137], [4.4237, 4.1383, 3.924975], [-0.285396, 0.0, 6.197335], [3.139396, 2.854, 6.197335], [0.0, 0.0, 0.0], [2.854, 2.854, 0.0], [0.0, 0.0, 4.131556], [2.854, 2.854, 4.131556], [2.854, 0.0, 2.065778], [0.0, 2.854, 2.065778], [2.854, 0.0, 6.197335], [0.0, 2.854, 6.197335]]}, "structure_after_relaxing_A": {"symbols": ["O", "O", "O", "O", "O", "O", "O", "O", "O", "O", "O", "O", "In", "In", "In", "In", "Bi", "Bi", "Bi", "Bi"], "cell": [[5.708, 0.0, 0.0], [0.0, 5.708, 0.0], [0.0, 0.0, 8.31675]], "positions": [[1.01839, 1.793553, 7.816338], [3.87239, 1.060447, 0.500412], [1.83561, 4.647553, 7.816338], [4.68961, 3.914447, 0.500412], [0.732841, 0.213182, 2.079188], [2.121159, 3.067182, 2.079188], [1.01839, 1.793553, 4.658787], [3.87239, 1.060447, 3.657963], [1.83561, 4.647553, 4.658787], [4.68961, 3.914447, 3.657963], [4.975159, -0.213182, 6.237563], [3.586841, 2.640818, 6.237563], [0.0, 0.0, -0.0], [2.854, 2.854, -0.0], [0.0, 0.0, 4.158375], [2.854, 2.854, 4.158375], [2.910769, -0.220002, 2.079188], [-0.056769, 2.633998, 2.079188], [2.797231, 0.220002, 6.237563], [0.056769, 3.074002, 6.237563]]}}], "superlattice": {"thicknesses_A": {"BiInO₃": 22.9, "PbHfO₃": 27.1}, "atoms_held": [1, 3, 6, 8, 11, 14, 17, 20, 23, 26, 29, 31, 34, 36, 39, 42, 45, 48, 51, 53, 56, 59, 63, 66, 70, 73, 76, 79, 82, 85, 89, 92, 95, 98, 102, 105, 108, 111, 115, 118], "structure_before_relaxing_A": {"symbols": ["O", "O", "O", "O", "O", "O", "O", "O", "O", "O", "O", "O", "O", "O", "O", "O", "O", "O", "O", "O", "O", "O", "O", "O", "O", "O", "O", "O", "O", "O", "O", "O", "O", "In", "In", "In", "In", "In", "In", "In", "In", "In", "In", "In", "Bi", "Bi", "Bi", "Bi", "Bi", "Bi", "Bi", "Bi", "Bi", "Bi", "Bi", "O", "O", "O", "O", "O", "O", "O", "O", "O", "O", "O", "O", "O", "O", "O", "O", "O", "O", "O", "O", "O", "O", "O", "O", "O", "O", "O", "O", "O", "O", "O", "O", "O", "O", "O", "O", "O", "O", "O", "Hf", "Hf", "Hf", "Hf", "Hf", "Hf", "Hf", "Hf", "Hf", "Hf", "Hf", "Hf", "Hf", "Pb", "Pb", "Pb", "Pb", "Pb", "Pb", "Pb", "Pb", "Pb", "Pb", "Pb", "Pb", "Pb"], "cell": [[5.708, 0.0, 0.0], [0.0, 5.708, 0.0], [0.0, 0.0, 50.01983]], "positions": [[1.01839, 1.793553, 49.519418], [1.01839, 1.793553, 7.816338], [1.01839, 1.793553, 16.133088], [3.87239, 1.060447, 8.817162], [3.87239, 1.060447, 17.133912], [1.83561, 4.647553, 49.519418], [1.83561, 4.647553, 7.816338], [1.83561, 4.647553, 16.133088], [4.68961, 3.914447, 8.817162], [4.68961, 3.914447, 17.133912], [0.732841, 0.213182, 2.079188], [0.732841, 0.213182, 10.395938], [0.732841, 0.213182, 18.712688], [2.121159, 3.067182, 2.079188], [2.121159, 3.067182, 10.395938], [2.121159, 3.067182, 18.712688], [1.01839, 1.793553, 4.658787], [1.01839, 1.793553, 12.975537], [1.01839, 1.793553, 21.292287], [3.87239, 1.060447, 3.657963], [3.87239, 1.060447, 11.974713], [3.87239, 1.060447, 20.291463], [1.83561, 4.647553, 4.658787], [1.83561, 4.647553, 12.975537], [1.83561, 4.647553, 21.292287], [4.68961, 3.914447, 3.657963], [4.68961, 3.914447, 11.974713], [4.68961, 3.914447, 20.291463], [4.975159, 5.494818, 6.237563], [4.975159, 5.494818, 14.554313], [3.586841, 2.640818, 6.237563], [3.586841, 2.640818, 14.554313], [3.586841, 2.640818, 22.871063], [0.0, 0.0, -0.0], [0.0, 0.0, 8.31675], [0.0, 0.0, 16.6335], [2.854, 2.854, 8.31675], [2.854, 2.854, 16.6335], [0.0, 0.0, 4.158375], [0.0, 0.0, 12.475125], [0.0, 0.0, 20.791875], [2.854, 2.854, 4.158375], [2.854, 2.854, 12.475125], [2.854, 2.854, 20.791875], [2.910769, 5.487998, 2.079188], [2.910769, 5.487998, 10.395938], [2.910769, 5.487998, 18.712688], [5.651231, 2.633998, 2.079188], [5.651231, 2.633998, 10.395938], [5.651231, 2.633998, 18.712688], [2.797231, 0.220002, 6.237563], [2.797231, 0.220002, 14.554313], [0.056769, 3.074002, 6.237563], [0.056769, 3.074002, 14.554313], [0.056769, 3.074002, 22.871063], [1.172421, 1.680335, 24.736606], [1.172421, 1.680335, 33.090073], [1.172421, 1.680335, 41.44354], [4.026421, 1.173665, 25.182252], [4.026421, 1.173665, 33.535719], [4.026421, 1.173665, 41.889186], [4.026421, 1.173665, 0.222823], [1.681579, 4.534335, 24.736606], [1.681579, 4.534335, 33.090073], [1.681579, 4.534335, 41.44354], [4.535579, 4.027665, 25.182252], [4.535579, 4.027665, 33.535719], [4.535579, 4.027665, 41.889186], [4.535579, 4.027665, 0.222823], [0.316611, 0.039615, 27.047796], [0.316611, 0.039615, 35.401263], [0.316611, 0.039615, 43.75473], [2.537389, 2.893615, 27.047796], [2.537389, 2.893615, 35.401263], [2.537389, 2.893615, 43.75473], [1.172421, 1.680335, 29.358986], [1.172421, 1.680335, 37.712453], [1.172421, 1.680335, 46.06592], [4.026421, 1.173665, 28.913339], [4.026421, 1.173665, 37.266806], [4.026421, 1.173665, 45.620273], [1.681579, 4.534335, 29.358986], [1.681579, 4.534335, 37.712453], [1.681579, 4.534335, 46.06592], [4.535579, 4.027665, 28.913339], [4.535579, 4.027665, 37.266806], [4.535579, 4.027665, 45.620273], [5.391389, 5.668385, 22.871062], [5.391389, 5.668385, 31.224529], [5.391389, 5.668385, 39.577996], [5.391389, 5.668385, 47.931463], [3.170611, 2.814385, 31.224529], [3.170611, 2.814385, 39.577996], [3.170611, 2.814385, 47.931463], [0.0, 0.0, 24.959429], [0.0, 0.0, 33.312896], [0.0, 0.0, 41.666363], [2.854, 2.854, 24.959429], [2.854, 2.854, 33.312896], [2.854, 2.854, 41.666363], [2.854, 2.854, -0.0], [0.0, 0.0, 29.136163], [0.0, 0.0, 37.48963], [0.0, 0.0, 45.843097], [2.854, 2.854, 29.136163], [2.854, 2.854, 37.48963], [2.854, 2.854, 45.843097], [2.844418, 5.62301, 27.047796], [2.844418, 5.62301, 35.401263], [2.844418, 5.62301, 43.75473], [0.009582, 2.76901, 27.047796], [0.009582, 2.76901, 35.401263], [0.009582, 2.76901, 43.75473], [2.863582, 0.08499, 22.871062], [2.863582, 0.08499, 31.224529], [2.863582, 0.08499, 39.577996], [2.863582, 0.08499, 47.931463], [5.698418, 2.93899, 31.224529], [5.698418, 2.93899, 39.577996], [5.698418, 2.93899, 47.931463]]}, "structure_after_relaxing_A": {"symbols": ["O", "O", "O", "O", "O", "O", "O", "O", "O", "O", "O", "O", "O", "O", "O", "O", "O", "O", "O", "O", "O", "O", "O", "O", "O", "O", "O", "O", "O", "O", "O", "O", "O", "In", "In", "In", "In", "In", "In", "In", "In", "In", "In", "In", "Bi", "Bi", "Bi", "Bi", "Bi", "Bi", "Bi", "Bi", "Bi", "Bi", "Bi", "O", "O", "O", "O", "O", "O", "O", "O", "O", "O", "O", "O", "O", "O", "O", "O", "O", "O", "O", "O", "O", "O", "O", "O", "O", "O", "O", "O", "O", "O", "O", "O", "O", "O", "O", "O", "O", "O", "O", "Hf", "Hf", "Hf", "Hf", "Hf", "Hf", "Hf", "Hf", "Hf", "Hf", "Hf", "Hf", "Hf", "Pb", "Pb", "Pb", "Pb", "Pb", "Pb", "Pb", "Pb", "Pb", "Pb", "Pb", "Pb", "Pb"], "cell": [[5.708, 0.0, 0.0], [0.0, 5.708, 0.0], [0.0, 0.0, 50.01983]], "positions": [[1.082631, 1.816151, 49.770936], [1.01839, 1.793553, 7.816338], [0.980902, 1.815028, 16.149358], [3.87239, 1.060447, 8.817162], [3.814195, 1.039204, 17.078345], [1.872081, 4.650226, 49.822624], [1.83561, 4.647553, 7.816338], [1.81025, 4.652863, 16.136837], [4.68961, 3.914447, 8.817162], [4.587428, 3.995142, 17.249679], [0.703666, 0.228974, 2.113874], [0.732841, 0.213182, 10.395938], [0.697594, 0.259248, 18.677436], [2.213131, 3.042621, 2.065614], [2.121159, 3.067182, 10.395938], [2.141367, 3.058033, 18.708467], [1.054283, 1.786932, 4.66291], [1.01839, 1.793553, 12.975537], [0.933996, 1.84771, 21.053758], [3.958937, 1.116711, 3.586988], [3.87239, 1.060447, 11.974713], [3.893605, 1.060319, 20.228878], [1.87473, 4.663299, 4.631914], [1.83561, 4.647553, 12.975537], [1.634315, 4.493226, 21.331463], [4.713672, 3.903186, 3.679483], [4.68961, 3.914447, 11.974713], [4.709518, 3.843722, 20.57564], [4.97829, 5.497129, 6.241705], [4.975159, 5.494818, 14.554313], [3.600233, 2.632878, 6.246013], [3.586841, 2.640818, 14.554313], [3.431337, 2.83718, 22.915893], [0.018125, -0.02727, 0.004423], [0.0, 0.0, 8.31675], [-0.027311, -0.003587, 16.622547], [2.854, 2.854, 8.31675], [2.849505, 2.864305, 16.634177], [0.002295, -0.006796, 4.168974], [0.0, 0.0, 12.475125], [-0.010297, 0.017236, 20.78114], [2.884233, 2.850621, 4.159196], [2.854, 2.854, 12.475125], [2.821699, 2.813304, 20.809874], [2.880896, 5.478094, 2.041774], [2.910769, 5.487998, 10.395938], [2.90781, 5.489708, 18.637123], [5.655249, 2.59486, 2.072309], [5.651231, 2.633998, 10.395938], [5.711274, 2.586218, 18.829368], [2.795651, 0.217013, 6.24145], [2.797231, 0.220002, 14.554313], [0.063023, 3.068633, 6.221706], [0.056769, 3.074002, 14.554313], [-0.017782, 3.209825, 22.681991], [1.236269, 1.649527, 24.649469], [1.172421, 1.680335, 33.090073], [1.1706, 1.679834, 41.441915], [4.090471, 1.213154, 25.291513], [4.026421, 1.173665, 33.535719], [4.027013, 1.179196, 41.895463], [3.935635, 1.161902, 0.490578], [1.686222, 4.510478, 24.67504], [1.681579, 4.534335, 33.090073], [1.678268, 4.534434, 41.445504], [4.530954, 4.067059, 25.283662], [4.535579, 4.027665, 33.535719], [4.526797, 4.03265, 41.893836], [4.56722, 3.940435, 0.48478], [0.370052, -0.013096, 27.06219], [0.316611, 0.039615, 35.401263], [0.321074, 0.044722, 43.754392], [2.53911, 2.911061, 27.051474], [2.537389, 2.893615, 35.401263], [2.522433, 2.890782, 43.756198], [1.203435, 1.661483, 29.390621], [1.172421, 1.680335, 37.712453], [1.17199, 1.678477, 46.083365], [4.056477, 1.184467, 28.910104], [4.026421, 1.173665, 37.266806], [4.039965, 1.205212, 45.587704], [1.685999, 4.519542, 29.389578], [1.681579, 4.534335, 37.712453], [1.663146, 4.524147, 46.081766], [4.535474, 4.040288, 28.898659], [4.535579, 4.027665, 37.266806], [4.50146, 4.051665, 45.583272], [5.270387, 5.478457, 22.93684], [5.394992, 5.65611, 31.228455], [5.391389, 5.668385, 39.577996], [5.315031, 5.680843, 47.905179], [3.185441, 2.825975, 31.229036], [3.170611, 2.814385, 39.577996], [3.18635, 2.835474, 47.95961], [0.017161, 0.035549, 24.998777], [0.0, 0.0, 33.312896], [-0.001253, 7.9e-05, 41.669639], [2.885202, 2.845124, 24.966988], [2.854, 2.854, 33.312896], [2.84822, 2.854651, 41.66457], [2.8067, 2.841523, -0.004892], [0.024163, 0.005001, 29.141443], [0.0, 0.0, 37.48963], [-0.016327, -0.001765, 45.851662], [2.858474, 2.846242, 29.135795], [2.854, 2.854, 37.48963], [2.850499, 2.855438, 45.831637], [2.896264, 5.600543, 27.073341], [2.844418, 5.62301, 35.401263], [2.842156, 5.624987, 43.74533], [-0.013723, 2.831028, 27.048876], [0.009582, 2.76901, 35.401263], [-0.007199, 2.764194, 43.747371], [2.79824, 0.075121, 22.929186], [2.867905, 0.073218, 31.22764], [2.863582, 0.08499, 39.577996], [2.846825, 0.060066, 47.909781], [5.703256, 2.94477, 31.22886], [5.698418, 2.93899, 39.577996], [5.709206, 2.902764, 47.898401]]}}, "run_times": ["r²SCAN relaxation of a strained layer in the DFT code, 4 runs (20 atoms): 39 to 95 s each on 16 vCPUs (AMD EPYC, Intel Xeon).", "r²SCAN bands and permittivity of a strained layer in the DFT code, 2 runs (20 atoms): 160 to 206 s each on 16 vCPUs (Intel Xeon).", "r²SCAN, HSE06, dielectric-dependent hybrid and spin–orbit levels of a strained layer in the DFT code, 2 runs (20 atoms): 146 to 182 s each on 16 vCPUs (AMD EPYC).", "r²SCAN relaxation of the superlattice (120 atoms): 318 s on 16 vCPUs (AMD EPYC)."]}